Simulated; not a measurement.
{"formula": "InTi3S6", "space_group": "R-3", "property": "optical response and colour of a metal", "method": {"name": "r²SCAN", "program": "dft", "known_error": "In our tests on 21 metals, its reflectance near 633 nm missed the measured one by 4 percentage points in the median, but by 19 to 28 in copper, TiN and AuAl₂, and in an earlier test by 38 in VN."}, "notes": ["The spectrum is that of independent particles, without local fields or spin–orbit coupling. The free electrons' damping isn't calculated, but taken as 0.1 eV. The transitions between bands are smeared by 0.1 eV, and their lifetimes, which would smooth peaks and dips, are left out.", "A reflectance is a flat surface's at normal incidence, and the colour is that of its mirror reflection in daylight. They and ε are means over polarisations. The film is free-standing and has that mean ε, and the sunlight is AM1.5G. The sphere is far smaller than the wavelength, and a value for a range is a mean over photon energy. The dip is the lowest clear local minimum from 390 to 750 nm, and its place is only rough.", "The lowest plasmon is taken as the first energy at which ε₁ rises through zero with an ε₂ under 2, or under 5 if that zero is sharp. The strongest peak of energy loss can lie far higher."], "structure": {"cell": {"a": 5.931, "c": 22.889}, "sites": [["In", "3a", 0, 0, 0], ["Ti", "3b", 0, 0, 0.5], ["Ti", "6c", 0, 0, 0.1689], ["S", "18f", 0.001, 0.3359, 0.7711]], "relaxed_in": "r²SCAN", "starting_structure": "a calculated one from the Open Quantum Materials Database"}, "values": {"unscreened_plasma_energy_of_free_electrons_eV": 2.17, "least_unscreened_plasma_energy_over_polarisations_eV": 0.72, "polarisation_of_plasmon_and_onset": "across c", "lowest_plasmon_eV": 0.72, "interband_onset_eV": null, "width_of_clear_window_above_plasmon_eV": 0.11, "reflectance_percent": {"450 nm": 23, "550 nm": 34, "633 nm": 36, "650 nm": 35}, "permittivity_at_633_nm": {"ε1": 5.7, "ε2": 10}, "dip_in_reflectance": {"wavelength_nm": 400, "reflectance_percent": 21}, "interband_ε2": {"0.5 eV": 1.0, "0.75 eV": 0.51, "1 eV": 5.9, "1.25 eV": 8.1, "1.5 eV": 9.1, "2 eV": 10, "3 eV": 4.1, "5 eV": 8.4}, "colour_CIELAB": {"L*": 64, "a*": 2, "b*": 15, "C*": 15}, "sunlight_absorbed_by_an_opaque_piece_percent": 67, "daylight_through_a_10_nm_film_percent": 51, "width_of_hyperbolic_range_eV": 0.33, "absorption_of_a_small_sphere_in_water_um2_per_um3": {"400 to 700 nm": 16, "700 to 1350 nm": 5.4}, "mean_interband_ε2_from_800_to_2500_nm": 4.9}, "ground_state": {"method": "r²SCAN", "program": "dft", "energy_above_hull_meV_per_atom": 38, "magnetic_order": "none"}, "notes_on_the_results": {"notes": ["The free electrons' plasma energy is 2.17 eV (2.6 across c and 0.7 along c). The plasmon is given for light polarised across c, where the crystal conducts best. With the transitions between bands, the lowest plasmon lies at 0.72 eV, where that polarisation's ε₁ rises through zero and ε₂, with the free electrons' part, is 2.1. With such a loss a zero counts only if its width is under a fifth of its energy, and this one's width is 0.07 eV, which depends on the assumed damping. By axis, the lowest plasmons are: 0.72 eV across c and none under 8 eV (a zero at 0.28 eV is too damped) along c.", "Up to 8 eV, the mean ε₂ of the transitions between bands has local peaks of 10 at 2.0 eV, 9.5 at 4.4 eV and 9.8 at 5.3 eV. For light polarised across c, the ε₂ of the transitions between bands is already over 1 at 0.3 eV, the lowest energy that is looked at, so no onset is given. But it falls under 1 higher up. Counting only energies below 5 eV, it stays there longest from 0.52 eV, and that stretch ends at 0.83 eV. It stays under 1 from the plasmon up to 0.83 eV, which is a clear window of 0.11 eV.", "At 633 nm, by axis, ε is 5.2 + 13i across c and 6.6 + 4.8i along c. Depending on the polarisation, it reflects 41% across c and 26% along c, a contrast of 16 points by the unrounded values.", "Between 0.5 and 5 eV, a small sphere of it in water absorbs with its most prominent peak at 0.67 eV, where its cross-section for each volume is 18 μm² per μm³ and ε is −3.3 + 2.6i for the polarisation that absorbs most. By 5 eV that cross-section has risen further, to 42. The sphere's plasmon needs ε₁ near −3.5 and a small ε₂.", "From 0.35 eV to 0.68 eV the crystal is hyperbolic: ε₁ is negative for one polarisation and positive for another, and in both larger in size than ε₂. The loss matters least at 0.48 eV, where ε is −22 + 7.3i across c and 6.9 + 1.2i along c. Its lower end is set by the positive ε₁, and just beyond it ε is 3.0 + 3.7i along c. Its upper end is set by the negative ε₁, and just beyond it ε is −2.0 + 2.4i across c."]}, "run_times": {"this_property": ["r²SCAN single point with independent-particle optics (10 atoms, 320 k-points, 125 bands, k·p interpolation between the k-points): 94 s on 4 vCPUs (AMD EPYC)."]}}